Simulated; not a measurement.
{"property": "hyperfine couplings of a paramagnetic defect, as ESR and ENDOR would see them", "host": "rock-salt MgO", "formula": "MgO", "defect": "an interstitial H next to an interstitial H", "symbol": "H_i–H_i", "charge": -1, "spin_S": "1/2", "method": "Every coupling is calculated by DFT, and not measured, in the plane-wave PAW program VASP 6.6.1 (a patched build), with the tensors as in Szász, Hornos, Marsman and Gali (Phys. Rev. B 88, 075202). Each is under its method's name: the screened hybrid HSE06; DD-PBE0, an unscreened hybrid with a share of 1/ε∞ = 0.333 of exact exchange (with ε∞ from r²SCAN in our DFT code); the meta-GGA r²SCAN; or the GGA PBEsol. With less exact exchange a trapped carrier tends to spread further. The cell has 160 sites, on r²SCAN's lattice from our DFT code, with the Γ point alone, a cutoff of 405 eV and the PAW files H, Mg_pv and O. The starting structure and the spin came from an earlier search over sites, shapes and spins, in r²SCAN and HSE06 in our DFT code. HSE06 relaxed it at that spin, aiming at forces under 0.05 eV/Å. Each method was then made self-consistent at that one structure and spin, from HSE06's orbitals. The contact term includes VASP's perturbative term for the core's polarisation at O, which VASP finds with a GGA's potential in every method. It leaves out the frozen core's polarisation at Mg. The calculation is scalar-relativistic, with no spin–orbit coupling, and so has no g shift and no orbital term. It has no vibrations either. Nuclear spins, moments and abundances are from EasySpin's table, after Stone (IAEA INDC(NDS)-0658 and 0650).", "lab_check": "For nuclei other than transition-metal guests' own, the method passed its check against 73 measured couplings of 45 centres: HSE06's median error in a coupling's size was 7%, with 65 within 30%. DD-PBE0's was 7%, r²SCAN's 10% and PBEsol's 19%. HSE06's median error in 16 measured quadrupole couplings' sizes was 8%, and 58 of 71 centres had the point group of their source's model. Signs weren't checked, and many of the measured values were read from abstracts or from others' tables. Another 8 measured centres have no finished calculation.", "known_error": "In tests in HSE06 on a few centres, the largest coupling of the atom with the most spin changed by up to 7% in a cell twice as large (5 centres, in SiC, AlN, Si₃N₄ and HfO₂), by up to 3% with a higher cutoff and finer grids (9 centres), and by under 1% when relaxed further (10). In the first two of those tests, weaker couplings changed by up to 11% and 6%. All of those were at the Γ point. For five more centres in smaller cells of InGaZnO₄, In₂O₃ and ZnO, three of them at a mean-value point, the higher cutoff and finer grids changed none by over 4%. In narrower gaps the spin reaches further, and the errors are larger: for Se⁺ in Si, in PBEsol, 512 sites on a mesh changed the nearest Si's coupling by about 20%, and a weaker one by over a factor of two. Each PAW file was tested on a few small radicals or free ions, against all-electron X2C in PySCF in the same functional, with the coupling's operator by our own code. Each isotope below has VASP's error in a for the worst test with s-like spin, and for the worst with pure p or d spin, whose a comes from polarisation alone, where there was such a test. Those errors are percentages of the all-electron HSE06 value, and a positive one lies on the side away from zero. With p or d spin, much of r²SCAN's and PBEsol's difference from HSE06 in a is this error in the core's treatment, so b and the atoms' spins compare the functionals more fairly. The field gradients weren't tested in that way. Quadrupole couplings of B, Zn, Ga, Ge and In may be somewhat off. Searching 61 defects again, with three times the random moves, found a lower state at 7 of their 183 stable charges (4%).", "definitions": "Couplings are for H = S·A·I, with the state's whole spin S, and include the sign of the isotope's magnetic moment. The isotropic part a is the contact term. The axial part b is half of the dipolar principal value of largest size, so an axial tensor has a + 2b along its axis and a − b across it. At g = 2, 28.0 MHz splits a line by 1 mT. Vzz is the electric field gradient's principal value of largest size, and η is |Vxx − Vyy|/|Vzz|. In the methods other than HSE06, b and Vzz are from the principal values whose axes lie nearest to HSE06's. An atom's spin is the net spin, in electrons, of all the space that is nearer to it than to any other atom, so a vacancy's is shared among its neighbours. The parts by angular momentum are those within its PAW sphere, which misses much of a diffuse orbital and can take in some of a neighbour's. Places are in Å from the defect's middle. They and the axes are in the Cartesian frame of the primitive cell below. A small v is a vacancy.", "notes": ["In the search this charge was never the lowest, at any Fermi level in the gap, so it would be seen only out of equilibrium, as after light or irradiation."], "structure_in_HSE06": {"in_words": "One H lies between the sites, with 1 H at 1.21 Å, 4 Mg at 1.76 to 2.04 Å and 2 O at 2.02 Å. One H lies between the sites, with 1 H at 1.21 Å, 4 Mg at 1.76 to 2.04 Å and 2 O at 2.02 Å. Those two atoms are 1.21 Å apart.", "atoms_as_element_x_y_z_spin": ["H 0.61 0.00 0.00 0.33", "H -0.61 0.00 0.00 0.33", "Mg 0.00 1.17 -1.16 0.01", "Mg 0.00 -1.17 1.16 0.01", "O 0.00 1.37 1.36 0.03", "O 0.00 -1.37 -1.36 0.03", "Mg 2.00 -1.05 -1.05 0.01", "Mg -2.00 1.05 1.05 0.01", "Mg -2.00 -1.06 -1.06 0.01", "Mg 2.00 1.06 1.06 0.01", "O 2.14 -1.13 1.13 0.05", "O 2.14 1.13 -1.12 0.05", "O -2.14 1.13 -1.13 0.05", "O -2.14 -1.13 1.12 0.05"]}, "spin_on_all_atoms_by_element": {"HSE06": {"H": 0.66, "Mg": 0.07, "O": 0.26}, "DD-PBE0": {"H": 0.67, "Mg": 0.07, "O": 0.26}, "r²SCAN": {"H": 0.66, "Mg": 0.07, "O": 0.27}, "PBEsol": {"H": 0.62, "Mg": 0.1, "O": 0.29}}, "isotopes": {"¹H": {"I": "1/2", "γ/2π_MHz/T": 42.577, "natural_abundance_percent": 99.9885, "tests_on_radicals": {"with s-like spin": {"all_electron_a_in_HSE06_MHz": 1440, "VASP's_error_percent": {"HSE06": 0, "r²SCAN": 1, "PBEsol": 0}}}}, "¹⁷O": {"I": "5/2", "γ/2π_MHz/T": -5.774, "Q_barn": -0.0256, "natural_abundance_percent": 0.038, "tests_on_radicals": {"with s-like spin": {"all_electron_a_in_HSE06_MHz": -275, "VASP's_error_percent": {"HSE06": 3, "r²SCAN": 15, "PBEsol": 6}}, "with pure p spin": {"all_electron_a_in_HSE06_MHz": -58.8, "VASP's_error_percent": {"HSE06": 5, "r²SCAN": 69, "PBEsol": 19}}, "VASP's_error_in_b_in_HSE06_percent": 2}}, "²⁵Mg": {"I": "5/2", "γ/2π_MHz/T": -2.608, "Q_barn": 0.199, "natural_abundance_percent": 10.0, "tests_on_radicals": {"with s-like spin": {"all_electron_a_in_HSE06_MHz": -177, "VASP's_error_percent": {"HSE06": 0, "r²SCAN": -6, "PBEsol": 0}}, "VASP's_error_in_b_in_HSE06_percent": 1}}}, "about_the_shells": "No symmetry was imposed on the runs. The approximate point group has those of the crystal's operations that keep the nearby atoms within 0.07 Å (0.2 Å in a flexible network, if its bonds match), and the main spins and their couplings within 15%, in HSE06 or on a mesh if one was run. Spins and tensors are averaged over it, since the supercell and its k-point often have less symmetry than the defect. Where they split like nuclei by more than that, the group found is too low. A shell is the nuclei of one element that lie about as far from the defect's middle and whose principal values match within about 5% of the largest, by symmetry or by chance. Its values are their mean, and its place, neighbours and axis are those of one of them. Only the defect's own atoms, those with the most spin and the most strongly coupled are given, and none that lies nearly as close to the defect's image in the next cell. The values are for one frozen structure, whose spin can be gathered on fewer atoms than ESR finds. A real centre that hops or tunnels between like distortions shows their average, and one on another of the host's sites may differ.", "approximate_point_group": "D2h", "shells": [{"nucleus": "¹H", "count": 2, "role": "the defect's own and the one with the most spin in HSE06", "place_Å": "0.61 0.00 0.00", "neighbours": "1 H at 1.21 Å and 4 Mg at 1.76 to 2.04 Å", "spin_on_each_atom": {"HSE06": 0.332, "DD-PBE0": 0.337, "r²SCAN": 0.331, "PBEsol": 0.308}, "spin_in_its_sphere_in_HSE06": {"s": 0.154, "p": 0.004}, "isotropic_a_MHz": {"HSE06": 609, "DD-PBE0": 622, "r²SCAN": 631, "PBEsol": 543}, "axial_b_MHz": {"HSE06": 3.1, "DD-PBE0": 3.03, "r²SCAN": 3.47, "PBEsol": 3.64}, "principal_values_in_HSE06_MHz": [615, 606, 605], "axis_of_b_in_HSE06": "1.00 0.00 0.00"}, {"nucleus": "¹⁷O", "count": 4, "place_Å": "-2.14 -1.13 1.12", "from_the_nearest_atom_with_the_most_spin_Å": 2.21, "neighbours": "6 Mg at 2.05 to 2.19 Å and 1 H at 2.21 Å", "spin_on_each_atom": {"HSE06": 0.046, "DD-PBE0": 0.046, "r²SCAN": 0.048, "PBEsol": 0.049}, "spin_in_its_sphere_in_HSE06": {"s": 0.006, "p": 0.035}, "isotropic_a_MHz": {"HSE06": -52.9, "DD-PBE0": -53.2, "r²SCAN": -55.4, "PBEsol": -53.8}, "core's_part_of_a_in_HSE06_MHz": 5.41, "axial_b_MHz": {"HSE06": -7.53, "DD-PBE0": -7.52, "r²SCAN": -7.83, "PBEsol": -7.53}, "principal_values_in_HSE06_MHz": [-67.9, -45.3, -45.3], "axis_of_b_in_HSE06": "0.62 0.55 -0.55", "quadrupole_coupling_eQVzz/h_MHz": {"HSE06": 0.62, "DD-PBE0": 0.66, "r²SCAN": 0.62, "PBEsol": 0.54}, "η_in_HSE06": 0.17}, {"nucleus": "¹⁷O", "count": 2, "place_Å": "0.00 -1.37 -1.36", "from_the_nearest_atom_with_the_most_spin_Å": 2.02, "neighbours": "4 Mg at 1.90 to 2.04 Å and 2 H at 2.02 Å", "spin_on_each_atom": {"HSE06": 0.033, "DD-PBE0": 0.032, "r²SCAN": 0.033, "PBEsol": 0.036}, "spin_in_its_sphere_in_HSE06": {"p": 0.025}, "isotropic_a_MHz": {"HSE06": 4.75, "DD-PBE0": 4.73, "r²SCAN": 1.73, "PBEsol": 5.6}, "core's_part_of_a_in_HSE06_MHz": 4.64, "axial_b_MHz": {"HSE06": -6.28, "DD-PBE0": -6.22, "r²SCAN": -6.22, "PBEsol": -6.42}, "principal_values_in_HSE06_MHz": [11.1, 10.9, -7.8], "axis_of_b_in_HSE06": "1.00 0.00 0.00", "quadrupole_coupling_eQVzz/h_MHz": {"HSE06": 3.12, "DD-PBE0": 3.16, "r²SCAN": 3.13, "PBEsol": 2.96}, "η_in_HSE06": 0.11}, {"nucleus": "²⁵Mg", "count": 2, "place_Å": "0.00 -1.17 1.16", "from_the_nearest_atom_with_the_most_spin_Å": 1.76, "neighbours": "2 H at 1.76 Å and 4 O at 2.03 to 2.14 Å", "spin_on_each_atom": {"HSE06": 0.006, "DD-PBE0": 0.006, "r²SCAN": 0.005, "PBEsol": 0.009}, "spin_in_its_sphere_in_HSE06": {"s": -0.003, "p": 0.001, "d": 0.006}, "isotropic_a_MHz": {"HSE06": 6.98, "DD-PBE0": 7.53, "r²SCAN": 6.72, "PBEsol": 4.53}, "axial_b_MHz": {"HSE06": -0.57, "DD-PBE0": -0.58, "r²SCAN": -0.56, "PBEsol": -0.55}, "principal_values_in_HSE06_MHz": [7.75, 7.36, 5.83], "axis_of_b_in_HSE06": "1.00 0.00 0.00", "quadrupole_coupling_eQVzz/h_MHz": {"HSE06": -5.81, "DD-PBE0": -5.86, "r²SCAN": -6.11, "PBEsol": -5.0}, "η_in_HSE06": 0.94}, {"nucleus": "²⁵Mg", "count": 4, "place_Å": "-2.00 -1.06 -1.06", "from_the_nearest_atom_with_the_most_spin_Å": 2.04, "neighbours": "1 H at 2.04 Å and 6 O at 2.04 to 2.19 Å", "spin_on_each_atom": {"HSE06": 0.011, "DD-PBE0": 0.011, "r²SCAN": 0.011, "PBEsol": 0.014}, "spin_in_its_sphere_in_HSE06": {"s": 0.001, "p": 0.003, "d": 0.003}, "isotropic_a_MHz": {"HSE06": -1.94, "DD-PBE0": -1.71, "r²SCAN": -1.89, "PBEsol": -3.53}, "axial_b_MHz": {"HSE06": -0.84, "DD-PBE0": -0.85, "r²SCAN": -0.87, "PBEsol": -0.79}, "principal_values_in_HSE06_MHz": [-3.62, -1.12, -1.06], "axis_of_b_in_HSE06": "0.54 0.60 0.60", "quadrupole_coupling_eQVzz/h_MHz": {"HSE06": -4.35, "DD-PBE0": -4.38, "r²SCAN": -4.38, "PBEsol": -3.94}, "η_in_HSE06": 0.51}, {"nucleus": "²⁵Mg", "count": 4, "place_Å": "-4.19 -1.05 1.05", "from_the_nearest_atom_with_the_most_spin_Å": 3.88, "neighbours": "6 O at 2.05 to 2.12 Å", "spin_on_each_atom": {"HSE06": 0.001, "DD-PBE0": 0.001, "r²SCAN": 0.002, "PBEsol": 0.002}, "isotropic_a_MHz": {"HSE06": -0.51, "DD-PBE0": -0.44, "r²SCAN": -0.54, "PBEsol": -0.8}, "axial_b_MHz": {"HSE06": -0.1, "DD-PBE0": -0.09, "r²SCAN": -0.1, "PBEsol": -0.1}, "principal_values_in_HSE06_MHz": [-0.7, -0.44, -0.38], "axis_of_b_in_HSE06": "1.00 -0.03 0.03", "quadrupole_coupling_eQVzz/h_MHz": {"HSE06": -1.88, "DD-PBE0": -1.89, "r²SCAN": -1.94, "PBEsol": -1.74}, "η_in_HSE06": 0.0}], "agreement_between_methods": {"about": "Each is against HSE06. The overlap is 1 − Σ|s − s′|/Σ(|s| + |s′|) over all atoms, and is 1 where their spins are the same. The counts and the mean are over the shells above that have a principal value of 5 MHz or more in HSE06, and the mean is of the changes' sizes, in the principal value whose axis lies nearest to that of HSE06's largest.", "DD-PBE0": {"overlap_of_the_atoms'_spins": 0.99, "shells_with_the_same_sign_of_a": "4 of 4", "same_strongest_shell": true, "mean_change_in_the_largest_principal_value_percent": 3}, "r²SCAN": {"overlap_of_the_atoms'_spins": 0.99, "shells_with_the_same_sign_of_a": "4 of 4", "same_strongest_shell": true, "mean_change_in_the_largest_principal_value_percent": 10}, "PBEsol": {"overlap_of_the_atoms'_spins": 0.95, "shells_with_the_same_sign_of_a": "4 of 4", "same_strongest_shell": true, "mean_change_in_the_largest_principal_value_percent": 13}}, "host_crystal": {"space_group": "Fm-3m", "primitive_cell_Å": ["2.1019 -2.1019 0.0000", "-2.1019 0.0000 -2.1019", "2.1019 2.1019 0.0000"], "supercell_matrix": [[1, 4, 5], [-1, -2, 3], [3, -2, -1]], "nearest_image_Å": 12.6}, "run_times": ["a rough start in PBEsol or PBEsol+U, an HSE06 relaxation, and the couplings in HSE06 and then in the three other methods, in VASP (162 atoms): 4,168 s on 16 vCPUs (AMD EPYC)."]}